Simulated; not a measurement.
{"formula": "CsK2CoO2", "space_group": "I4/mmm", "property": "band gap and magnetic moments under pressure", "method": {"name": "r²SCAN, from cells of slightly less and more volume with the shape and atoms relaxed, at 0 K", "program": "dft", "known_error": "In our tests of r²SCAN on nine mostly stiff crystals without moments, the gap's dE/d ln V was on average 1.0 eV from the measured one and its dE/dP 7 meV per GPa, though a soft crystal's error per GPa can be many times that, and those tests say nothing of a magnet's slopes."}, "notes": ["The remaining notes are on the crystal's structure and ground state.", "r²SCAN can choose the wrong magnetic order, or give one to a crystal that really has none."], "caution": "Some of these results are doubtful; see the notes after them.", "values": {"gap_slope_with_pressure_meV_per_GPa": 36.7, "gap_slope_with_log_volume_eV": -1.21, "least_direct_gap_slope_with_log_volume_eV": -1.21, "log_moment_slope_with_log_volume": 0.14, "hydrostatic_bulk_modulus_GPa": 33.0}, "structure": {"cell": {"a": 5.261, "c": 9.741}, "sites": [["Cs", "2a", 0, 0, 0], ["K", "4d", 0, 0.5, 0.25], ["Co", "2b", 0, 0, 0.5], ["O", "4e", 0, 0, 0.3212]], "relaxed_in": "r²SCAN", "starting_structure": "a calculated one from the Materials Project"}, "ground_state": {"method": "r²SCAN", "program": "dft", "energy_above_hull_meV_per_atom": 0, "band_gap_eV": 1.29, "magnetic_order": "antiferromagnetic"}, "notes_on_the_results": {"notes": ["With 2% less and more volume (steps of 0.02 in ln V), and the shape and atoms relaxed, in the same magnetic order, the pressure changes by +0.69 and −0.63 GPa, which is a bulk modulus of 33.0 GPa. Each 1% of volume changes a by 0.39% and c by 0.22%.", "The r²SCAN gap changes by +24 meV when squeezed and by −25 meV when stretched, so dE/d ln V is −1.21 eV and dE/dP is 36.7 meV per GPa.", "The gap stays direct, so the least direct gap has nearly the same slope.", "The integral of the spin density's size, which is 0.42 μB per atom, changes by −0.29% when squeezed and by +0.29% when stretched, so d ln m/d ln V is 0.14.", "Its elastic constants didn't settle whether the structure is mechanically stable, and these results are for it with its symmetry kept.", "The remaining notes are on the crystal's structure and ground state.", "In rougher runs, whose k-points may differ, another magnetic order has nearly the lowest one's energy, and a gap in r²SCAN that is about 0.3 eV narrower.", "Without a U, the gap in r²SCAN of a compound with moments on an open d shell can be several times too narrow."]}, "run_times": {"this_property": ["r²SCAN relaxation in a fixed cell, 8 runs (12 atoms, 144 k-points, spin-polarised): from 13 s (1 step) to 20 s (2 steps) on 16 vCPUs (AMD EPYC), summing to 2.2 min.", "r²SCAN single point with band energies, 3 runs (12 atoms, 144 k-points, spin-polarised): from 14 s (bands at 41 k-points) to 18 s (bands at 39 k-points) on 16 vCPUs (AMD EPYC), summing to 49 s.", "Together these used 48 vCPU-minutes."]}}